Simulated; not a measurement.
{"formula": "LiBa2GeH", "space_group": "P2_1/m", "property": "electric field gradients and quadrupole couplings", "method": {"name": "r²SCAN+rVV10", "program": "dft", "known_error": "In our tests on 74 crystals, 83 quadrupole couplings of various elements lay typically 10% from the measured ones, and within 25% four times in five, though small ones can be far off."}, "notes": ["The gradients are for atoms at rest. Vzz is the tensor's principal value of largest size. A coupling is the size of eQVzz/h, for the isotope's tabulated quadrupole moment Q (Stone, IAEA, INDC(NDS)-0833, 2021). A site's number counts its element's sites in the structure's order.", "Our tests had no ²H."], "caution": "The crystal's structure or ground state is in some doubt; see the notes after the results.", "values": {"sites": {"Li": {"Vzz_1e21_V_per_m2": 0.098, "asymmetry": 0.7, "Vzz_axis": "towards a neighbouring H", "isotope": "7Li", "quadrupole_coupling_size_MHz": 0.095, "highest_NQR_line_MHz": 0.051}, "Ba1": {"Vzz_1e21_V_per_m2": 9.68, "asymmetry": 0.35, "isotope": "137Ba", "quadrupole_coupling_size_MHz": 55.3, "highest_NQR_line_MHz": 28.2}, "Ba2": {"Vzz_1e21_V_per_m2": 3.97, "asymmetry": 0.61, "isotope": "137Ba", "quadrupole_coupling_size_MHz": 22.6, "highest_NQR_line_MHz": 12.0}, "Ge": {"Vzz_1e21_V_per_m2": 1.36, "asymmetry": 0.19, "isotope": "73Ge", "quadrupole_coupling_size_MHz": 6.45, "highest_NQR_line_MHz": 1.07}, "H": {"Vzz_1e21_V_per_m2": 0.105, "asymmetry": 0.48, "isotope": "2H", "quadrupole_coupling_size_MHz": 0.0072, "highest_NQR_line_MHz": 0.0063}}}, "structure": {"cell": {"a": 7.224, "b": 4.776, "c": 7.978, "beta": 110.84}, "sites": [["Li", "2e", 0.0686, 0.25, 0.1741], ["Ba", "2e", 0.6531, 0.25, 0.8715], ["Ba", "2e", 0.759, 0.25, 0.4375], ["Ge", "2e", 0.1386, 0.25, 0.8269], ["H", "2e", 0.3472, 0.25, 0.3668]], "relaxed_in": "r²SCAN+rVV10", "starting_structure": "a calculated one from the Alexandria database"}, "ground_state": {"method": "r²SCAN+rVV10", "program": "dft", "energy_above_hull_meV_per_atom": 49, "magnetic_order": "none"}, "notes_on_the_results": {"notes": ["The remaining notes are on the crystal's structure and ground state.", "The crystal's relaxation moved far from the starting structure.", "In r²SCAN+rVV10, a gap as narrow as this crystal's is often half the real one, or less."]}, "run_times": {"this_property": ["r²SCAN+rVV10 single point with electric field gradients (10 atoms, 150 k-points): 12 s on 16 vCPUs (Intel Xeon)."]}}